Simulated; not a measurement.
{"formula": "Gd(SH)2Br", "space_group": "P2_1/m", "property": "magnetic ground state among collinear orders", "method": {"name": "r²SCAN+rVV10", "program": "dft", "known_error": "On compounds whose moments are Gd's in our tests, it told rightly whether a magnet has a net moment or is an antiferromagnet in 74 of 88, and gave a net moment to 14 of the 68 antiferromagnets. Its competing phases and elements may have used any of our builds. Put on one zero, their energies agreed within 0.13 meV per atom in nine of ten, but about one magnetic run in fifty ended in another state."}, "notes": ["The moments are spins alone, and a site's is that within a sphere whose radius is about 0.4 of its atom's shortest bond.", "The gap in r²SCAN+rVV10 is typically 20 to 30% too narrow, by our tests."], "caution": "Some of these results are doubtful; see the notes after them.", "structure": {"cell": {"a": 7.895, "b": 3.991, "c": 7.627, "beta": 103.12}, "sites": [["Gd", "2e", 0.2246, 0.25, 0.371], ["H", "2e", 0.131, 0.25, 0.8387], ["H", "2e", 0.6546, 0.25, 0.2377], ["S", "2e", 0.0432, 0.25, 0.6652], ["S", "2e", 0.6002, 0.25, 0.3926], ["Br", "2e", 0.7283, 0.25, 0.8996]], "relaxed_in": "r²SCAN+rVV10", "starting_structure": "a calculated one, made by putting other elements into a structure from the Materials Project or the Crystallography Open Database and relaxing it with the learned potential PET-OMat"}, "values": {"magnetic_order": "ferromagnetic", "kind_of_order_is_decided_in_this_method": false, "net_moment_μB_per_formula_unit": 7.0, "magnetisation_T": 0.7, "site_moments_μB": {"Gd": 6.99}, "list_of_orders": [{"order": "parallel spins", "energy_meV_per_magnetic_atom": 0}, {"order": "spins opposed in none of the Gd–Gd pairs at 3.99 Å, none at 4.78 Å, none at 4.86 Å and all at 6.28 Å", "energy_meV_per_magnetic_atom": 0.0}, {"order": "spins opposed in none of the Gd–Gd pairs at 3.99 Å, all at 4.78 Å, none at 4.86 Å and all at 6.28 Å", "energy_meV_per_magnetic_atom": 0.5}, {"order": "spins opposed in none of the Gd–Gd pairs at 3.99 Å, all at 4.78 Å, none at 4.86 Å and none at 6.28 Å", "energy_meV_per_magnetic_atom": 0.6}, {"order": "spins opposed in all of the Gd–Gd pairs at 3.99 Å, half at 4.78 Å, half at 4.86 Å and half at 6.28 Å", "energy_meV_per_magnetic_atom": 0.6}]}, "ground_state": {"method": "r²SCAN+rVV10", "program": "dft", "energy_above_hull_meV_per_atom": 0}, "notes_on_the_results": {"notes": ["By their coarse meshes of k-points, the list's energies can be several meV off.", "The lowest orders that were compared lie within 1 meV per magnetic atom of each other, so in this method the crystal would order only below about 10 K, if at all, unless other pairs of spins couple more strongly.", "The magnetic order is undecided, since the lowest states are too close to rank with confidence. One of them has opposed spins and no net moment, and the values are for another.", "This is the lowest state found from 14 collinear starts. The list's distances and energies, per Gd, are from rougher runs with fewer k-points, on the structure relaxed from parallel spins. With the full k-points, and relaxed only where that promised a gain, the best other state lies within 0.1 meV per Gd of it. The gap depends on the order: in r²SCAN+rVV10 and on the same k-points, another state, with opposed spins and no net moment, has a gap that is 0.11 eV wider. In the rougher runs, an opposed order at +1.4 meV per Gd has a gap in r²SCAN+rVV10 that is 0.20 eV wider than parallel spins'. The list leaves out further states, from +0.7 up."]}}